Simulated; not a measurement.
{"formula": "NaLa2S3", "space_group": "Immm", "property": "relaxed structure and formation energy", "method": {"name": "r²SCAN+rVV10", "program": "dft"}, "notes": ["A learned potential took the relaxation's first steps, and DFT finished it. No distortion of lower symmetry was looked for, except any that an order of spins or orbitals brings, so the crystal may be unstable against one.", "The hull is built from a list of measured and predicted phases of these elements, in the same method. Most of those were relaxed by a learned potential and then loosely by DFT, which in a few left the potential's cell as it was.", "The states at the Fermi level are averaged over about 0.1 eV.", "A label such as S1 counts that element's sites, in the structure's order.", "The formation energy is relative to bcc Na, double hcp La and orthorhombic S₈.", "Our list of phases has no other structure of this formula, so none was compared."], "structure": {"cell": {"a": 4.127, "b": 5.818, "c": 12.459}, "sites": [["Na", "2a", 0, 0, 0], ["La", "4i", 0, 0, 0.3366], ["S", "2d", 0.5, 0, 0.5], ["S", "4j", 0.5, 0, 0.168]], "relaxed_in": "r²SCAN+rVV10", "before_relaxation": {"source": "a calculated one from the Alexandria database", "space_group": "Immm", "cell": {"a": 4.145, "b": 5.84, "c": 12.546}, "sites": [["Na", "2a", 0, 0, 0], ["La", "4i", 0, 0, 0.3368], ["S", "2d", 0.5, 0, 0.5], ["S", "4j", 0.5, 0, 0.1704]]}}, "values": {"formation_energy_eV_per_atom": -2.229, "energy_above_hull_meV_per_atom": 22, "cohesive_energy_eV_per_atom": 5.37, "band_gap_eV": 0.0, "states_at_fermi_level_per_eV_per_atom": 0.35, "unenhanced_sommerfeld_coefficient_mJ_per_K2_per_mol_of_atoms": 0.83, "density_g_per_cm3": 4.41, "volume_Å3_per_atom": 24.93, "magnetic_order": "none", "dimensions_of_bonding": 3, "is_polar": false, "nearest_neighbours_Å": {"La–S": 2.9, "Na–S": 2.91}, "neighbours": {"Na": "6 S (2 at 2.91 and 4 at 2.94 Å) [NaS₆ octahedron]", "La": "6 S (2 at 2.90, 2 at 2.91 and 2 at 2.94 Å) [LaS₆ octahedron]", "S1": "4 La at 2.90 Å and 2 Na at 2.91 Å", "S2": "4 La (2 at 2.91 and 2 at 2.94 Å) and 2 Na at 2.94 Å"}, "lowest_mixture_of_other_formulas": [{"formula": "NaLa3S4", "space_group": "Pm-3m", "share_of_atoms": 0.667, "formation_energy_eV_per_atom": -2.312, "structure_is_from": "Alexandria"}, {"formula": "NaLaS2", "space_group": "R-3m", "share_of_atoms": 0.333, "formation_energy_eV_per_atom": -2.132, "structure_is_from": "the Materials Project"}], "energy_above_that_mixture_meV_per_atom": 22}, "notes_on_the_results": {"notes": ["Through its 6 S, Na shares edges with 2 Na and 10 La, and corners with 2 Na (Na–S–Na 180°) and 4 La. Through its 6 S, La shares edges with 5 Na and 7 La, and corners with 2 Na and 4 La (La–S–La 178 to 180°).", "The relaxed crystal is itself among the listed phases, one from Alexandria.", "No lower state came from starting with parallel spins."], "on_the_method": {"known_error": "On compounds with a large volume per atom in our tests, it missed measured formation enthalpies by 0.06 eV per atom and volumes by 1.7% on average. Its competing phases and elements may have used any of our builds. Put on one zero, their energies agreed within 0.13 meV per atom in nine of ten, but about one magnetic run in fifty ended in another state."}}, "run_times": {"relaxation_and_ground_state": ["The learned potential PET-MAD, first guess at the structure, which DFT may not use (6 atoms): 12 s on 4 vCPUs (Intel Xeon).", "r²SCAN+rVV10 single point, 5 runs (6 atoms): from 8 s (240 k-points, light settings) to 18 s (576 k-points) on 4 vCPUs (Intel Xeon), summing to 69 s.", "r²SCAN+rVV10 relaxation, 2 runs (6 atoms): 12 s (243 k-points, 5 steps) and 14 s (576 k-points, 4 steps) on 16 vCPUs (Intel Xeon).", "r²SCAN+rVV10 single point with band energies (6 atoms, 320 k-points, bands at 249 k-points): 9 s on 16 vCPUs (Intel Xeon).", "Together these used 15 vCPU-minutes."]}}